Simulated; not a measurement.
{"formula": "Cs2Ag2TiSe4", "space_group": "C222", "property": "band gap", "method": {"name": "HSE06, without phonons or spin–orbit coupling, but for the values that name the coupling", "program": "dft", "known_error": "In our tests on nine compounds of Cu with an early transition metal, HSE06 was usually too wide, by 0.3 eV on average, and in two such oxides of Ag it was within 0.25."}, "notes": ["HSE06's band edges were sought on its k-mesh, at points where the ground state's bands lie at or near their edges, and where its own levels pointed to a narrower gap. So a place that symmetry doesn't fix is usually taken from those bands, and is only rough.", "Coordinates of k are in the reciprocal axes of the conventional cell."], "values": {"band_gap_eV": 2.12, "gap_type": "indirect", "valence_top_at": "near k = (0.48, 0.15, 0.5)", "conduction_bottom_at": "zone-boundary point k = (0, 1, 0)", "least_direct_gap_eV": 2.67, "least_direct_gap_at": "zone-boundary point k = (0, 0, 0.5)", "band_gap_with_spin_orbit_eV": 2.11}, "structure": {"cell": {"a": 6.208, "b": 14.115, "c": 6.177}, "sites": [["Cs", "4k", 0.25, 0.25, 0.2724], ["Ag", "2a", 0, 0, 0], ["Ag", "2c", 0.5, 0, 0.5], ["Ti", "2b", 0, 0.5, 0], ["Se", "8l", 0.2221, 0.3968, 0.7797]], "relaxed_in": "r²SCAN+rVV10", "starting_structure": "a calculated one, made by putting other elements into a structure from the Materials Project or the Crystallography Open Database and relaxing it with the learned potential PET-OMat"}, "ground_state": {"method": "r²SCAN+rVV10", "program": "dft", "energy_above_hull_meV_per_atom": 0, "band_gap_eV": 1.57, "magnetic_order": "none"}, "notes_on_the_results": {"notes": ["The gap with spin–orbit coupling is HSE06's, less the 0.01 eV that the coupling takes from the gap in r²SCAN on this structure."]}, "run_times": {"this_property": ["HSE06 single point with band energies (9 atoms, 36 k-points, bands at 6 k-points): 22 s on 16 vCPUs (AMD EPYC).", "r²SCAN single point, 2 runs (9 atoms): 14 s (36 k-points) and 49 s (144 k-points) on 4 vCPUs (Intel Xeon).", "r²SCAN single point with band energies, 3 runs (9 atoms, 36 k-points): from 16 s (bands at 7 k-points) to 49 s (bands at 63 k-points) on 4 vCPUs (Intel Xeon), summing to 95 s.", "r²SCAN+SOC single point with band energies (9 atoms, 36 k-points, with a search for the band edges over many further k-points): 34 s on 16 vCPUs (AMD EPYC).", "Together these used 25 vCPU-minutes.", "Of these, the runs added for a study of the band edges with spin–orbit coupling (methods run: r²SCAN, r²SCAN+SOC) used 20 vCPU-minutes.", "A calculation may also rest on runs that weren't added for it."]}}